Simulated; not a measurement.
{"formula": "MgTe", "space_group": "P6_3mc", "property": "the gap and the moments in a hybrid functional", "method": {"name": "a hybrid functional, starting from the crystal as relaxed in r²SCAN+rVV10", "program": "dft", "settings": {"hybrid": "B3LYP"}, "run_in": "B3LYP", "as_run": ["The DFT code calculated the crystal as relaxed in r²SCAN+rVV10, with no atom moved, in B3LYP, which has 20% exact exchange at every range, with parameters fitted to molecules."], "in_general": "Bands and any moments are made self-consistent in the hybrid from the ground state's magnetic order, with atoms held and without spin–orbit coupling. The less a crystal screens, the more exact exchange it needs. In our tests against 125 nonmagnetic solids' measured gaps, HSE06 was mostly nearer where PBE0 gave under 5 eV, which averaged 0.5 too wide. PBE0 was nearer above. Beyond 6.5 eV both fell short. The DFT code gives the levels and the moments, and our own scripts find the band edges among them.", "caveats": ["Spin–orbit coupling, which is left out, may narrow this gap. In our tests on 257 tellurides, pooled over methods from PBE and r²SCAN to hybrids and G₀W₀, it took 0.2 eV off the gap in the median, and up to 0.6."]}, "notes": ["The DFT code calculated the crystal as relaxed in r²SCAN+rVV10, with no atom moved, in B3LYP, which has 20% exact exchange at every range, with parameters fitted to molecules."], "structure": {"cell": {"a": 4.559, "c": 7.426}, "sites": [["Mg", "2b", "1/3", "2/3", 0], ["Te", "2b", "1/3", "2/3", 0.3762]], "relaxed_in": "r²SCAN+rVV10", "starting_structure": "a measured one from the Crystallography Open Database"}, "values": {"band_gap_by_B3LYP_in_eV": 3.8}, "notes_on_the_results": {"notes": ["Band gap (B3LYP): 3.80 eV, direct, at Γ. Spin–orbit coupling, which is left out, may narrow this gap. In our tests on 257 tellurides, pooled over methods from PBE and r²SCAN to hybrids and G₀W₀, it took 0.2 eV off the gap in the median, and up to 0.6. r²SCAN+rVV10's own gap is 3.16 eV, and direct."]}, "run_times": {"this_calculation": ["B3LYP single point with band energies (4 atoms, 48 k-points, bands at 4 k-points): 9 s on 16 vCPUs (AMD EPYC)."]}}